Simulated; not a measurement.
{"series": "Capture at the levels of Au_Si in silicon", "what_changes": "the charge", "about": "These values are gathered from the members' own records, and the series may have further members that aren't given here. A pair of members is compared in the methods that have both. The methods disagree on it if two put it in opposite orders, each by more than any stated margin, and it's otherwise too close to tell if one is within that margin. Signs are counted likewise. A percentage is null where the mean size is within the margin. Agreement between methods doesn't show that they're right.", "quantities": [{"quantity": "the level above the valence band, in eV", "methods_and_checks": ["DFT, in supercells of 120 to 224 sites, with the screened hybrid HSE06, r²SCAN with 1/ε∞ of exact exchange (DD-r²SCAN), the middle-range hybrid HISS and plain r²SCAN. Each has its own band edges and its own curves, along the line between the two charges' minima. A small v is a vacancy. HSE06's levels passed their lab check, missing 55 measured ones, mostly in Si, Ge and GaN, by 0.13 eV on average (10% of the gap), while HISS's and r²SCAN's failed it. HSE06's differences within a host missed by 0.14 eV, nearly their own mean size, its only three in oxides were about 0.4 eV too shallow, and no gate oxide or silicon nitride was checked."], "members": [{"member": "(+1/0)", "note": "Its own record has further notes.", "HSE06": 0.25, "DD-r²SCAN": 0.27, "HISS": 0.39, "r²SCAN": 0.13}, {"member": "(0/-1)", "note": "Its own record has further notes.", "HSE06": 0.61, "DD-r²SCAN": 0.62, "HISS": 0.77, "r²SCAN": 0.46}], "agreement": {"margin": 0.03, "all methods": {"on_each_member's_sign": {"agree": 2, "disagree": 0}, "on_each_pair's_order": {"disagree": 0}}, "DD-r²SCAN against HSE06": {"on_each_member's_sign": {"agree": 2, "disagree": 0}, "on_each_pair's_order": {"disagree": 0}, "mean_difference": 0.015, "mean_absolute_difference_as_percent_of_the_mean_size": 3.5, "mean_absolute_difference_in_changes_between_members_as_percent_of_their_mean_size": 2.8}, "HISS against HSE06": {"on_each_member's_sign": {"agree": 2, "disagree": 0}, "on_each_pair's_order": {"disagree": 0}, "mean_difference": 0.15, "mean_absolute_difference_as_percent_of_the_mean_size": 34.9, "mean_absolute_difference_in_changes_between_members_as_percent_of_their_mean_size": 5.6}, "r²SCAN against HSE06": {"on_each_member's_sign": {"agree": 2, "disagree": 0}, "on_each_pair's_order": {"disagree": 0}, "mean_difference": -0.135, "mean_absolute_difference_as_percent_of_the_mean_size": 31.4, "mean_absolute_difference_in_changes_between_members_as_percent_of_their_mean_size": 8.3}}}, {"quantity": "the mean of the two charges' relaxation energies, in eV", "methods_and_checks": ["DFT, in supercells of 120 to 224 sites, with the screened hybrid HSE06, r²SCAN with 1/ε∞ of exact exchange (DD-r²SCAN), the middle-range hybrid HISS and plain r²SCAN. Each has its own band edges and its own curves, along the line between the two charges' minima. A small v is a vacancy. These missed their lab check: 20 in HSE06, mostly in GaN, were too large by 0.17 eV on average (53% of their mean), as an offset and not a factor, though changes within a host were good to 28%."], "members": [{"member": "(+1/0)", "note": "Its own record has further notes.", "HSE06": 0.11, "DD-r²SCAN": 0.09, "HISS": 0.14, "r²SCAN": 0.09}, {"member": "(0/-1)", "note": "Its own record has further notes.", "HSE06": 0.13, "DD-r²SCAN": 0.12, "HISS": 0.15, "r²SCAN": 0.09}], "agreement": {"margin": 0.03, "all methods": {"on_each_member's_sign": {"agree": 2, "disagree": 0}, "on_each_pair's_order": {"agree": 0, "disagree": 0}}, "DD-r²SCAN against HSE06": {"on_each_member's_sign": {"agree": 2, "disagree": 0}, "on_each_pair's_order": {"agree": 0, "disagree": 0}, "mean_difference": -0.015, "mean_absolute_difference_as_percent_of_the_mean_size": 12.5, "mean_absolute_difference_in_changes_between_members_as_percent_of_their_mean_size": null}, "HISS against HSE06": {"on_each_member's_sign": {"agree": 2, "disagree": 0}, "on_each_pair's_order": {"agree": 0, "disagree": 0}, "mean_difference": 0.025, "mean_absolute_difference_as_percent_of_the_mean_size": 20.8, "mean_absolute_difference_in_changes_between_members_as_percent_of_their_mean_size": null}, "r²SCAN against HSE06": {"on_each_member's_sign": {"agree": 2, "disagree": 0}, "on_each_pair's_order": {"agree": 0, "disagree": 0}, "mean_difference": -0.03, "mean_absolute_difference_as_percent_of_the_mean_size": 25.0, "mean_absolute_difference_in_changes_between_members_as_percent_of_their_mean_size": null}}}, {"quantity": "the classical barrier to capturing a hole, in eV, where the level is in the gap and the curves give one under 2.5", "methods_and_checks": ["DFT, in supercells of 120 to 224 sites, with the screened hybrid HSE06, r²SCAN with 1/ε∞ of exact exchange (DD-r²SCAN), the middle-range hybrid HISS and plain r²SCAN. Each has its own band edges and its own curves, along the line between the two charges' minima. A small v is a vacancy. These missed their lab check: half of 16 in HSE06 were 0.12 to 2.3 eV where the measured activation energy is under 0.09, so a high one doesn't show that the real capture is slow."], "members": [{"member": "(+1/0)", "note": "Its own record has further notes. HSE06's, DD-r²SCAN's and r²SCAN's rest on an extended curve.", "HSE06": 0.03, "DD-r²SCAN": 0.04, "r²SCAN": 0.0}, {"member": "(0/-1)", "note": "Its own record has further notes. HSE06's is 0.4 to 0.8, by where the extension begins. DD-r²SCAN's and HISS's rest on an extended curve. In HSE06 the range of the hole's barrier includes an extension from a point at which two orbitals seem to mix, which tends to be too high."}]}]}